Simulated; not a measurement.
{"formula": "Sr2NiReO6", "space_group": "I4/m", "property": "magnetic ground state among collinear orders", "method": {"name": "r²SCAN", "program": "dft", "known_error": "On oxides and halides that come out as metals without a U in our tests, it told rightly whether a magnet has a net moment or is an antiferromagnet in 25 of 44, and gave moments to 32 of 38 that have no magnetic order."}, "notes": ["The moments are spins alone, and a site's is that within a sphere whose radius is about 0.4 of its atom's shortest bond. That holds only a third to three quarters of a 4d or 5d ion's spin.", "A label such as O1 counts that element's sites, in the structure's order.", "The values with spin–orbit coupling rest on a further run, with no atom moved and the spins started along c. All the others leave it out.", "The polarisation is averaged over about 0.1 eV.", "In our tests r²SCAN made most magnetic metals' net moments too large, a few by over half. A weak moment can be several times too large, and even a large one may not be real.", "Without a U, r²SCAN can turn an insulating oxide or halide with moments into a metal.", "The magnetic orders were compared without spin–orbit coupling, which is strong on Re, and can change which is lowest."], "caution": "Some of these results are doubtful; see the notes after them.", "values": {"magnetic_order": "ferromagnetic", "kind_of_order_is_decided_in_this_method": false, "net_moment_μB_per_formula_unit": 3.0, "magnetisation_T": 0.29, "site_moments_μB": {"Ni": 1.68, "Re": 0.45, "O1": 0.09, "O2": [0.08, 0.05]}, "spin_polarisation_at_fermi_level_percent": 99, "whole_band_gap_of_the_insulating_spin_eV": 1.84, "with_spin_orbit": {"sizes_of_spin_moments_μB": {"Ni": 1.67, "Re": 0.42}, "net_spin_moment_μB_per_formula_unit": 2.92}, "without_it_on_the_same_k_points": {"sizes_of_spin_moments_μB": {"Ni": 1.68, "Re": 0.45}, "net_spin_moment_μB_per_formula_unit": 3.0}, "list_of_orders": [{"order": "parallel spins", "energy_meV_per_magnetic_atom": 0}, {"order": "spins opposed in 1/4 of the Ni–Re pairs at 3.89 Å and none at 4.00 Å", "energy_meV_per_magnetic_atom": 3.9}, {"order": "spins opposed in half of the Ni–Re pairs at 3.89 Å and half at 4.00 Å", "energy_meV_per_magnetic_atom": 13.7}, {"order": "spins opposed in half of the Ni–Re pairs at 3.89 Å and none at 4.00 Å", "energy_meV_per_magnetic_atom": 17.7}, {"order": "Ni opposed to Re (spins opposed in all of the Ni–Re pairs at 3.89 Å and all at 4.00 Å)", "energy_meV_per_magnetic_atom": 23}]}, "structure": {"cell": {"a": 5.502, "c": 8.001}, "sites": [["Sr", "4d", 0, 0.5, 0.25], ["Ni", "2a", 0, 0, 0], ["Re", "2b", 0, 0, 0.5], ["O", "4e", 0, 0, 0.2571], ["O", "8h", 0.2228, 0.2935, 0]], "relaxed_in": "r²SCAN", "starting_structure": "a measured one from the Crystallography Open Database"}, "ground_state": {"method": "r²SCAN", "program": "dft", "energy_above_hull_meV_per_atom": 8}, "notes_on_the_results": {"notes": ["By their coarse meshes of k-points, the list's energies can be several meV off.", "The magnetic order is undecided, since the lowest states are too close to rank with confidence. One of them has opposed spins and no net moment, and the values are for another. The pairs that O bridges at over 140° are Ni–O–Re at 3.89 Å (164°) and 4.00 Å (180°).", "This is the lowest state found from 13 collinear starts. The list's distances and energies, per Ni or Re atom, are from rougher runs with fewer k-points, on the structure to which parallel spins first relaxed. With the two compared states relaxed and with the full k-points, the best other state lies 3.2 meV per Ni or Re atom higher. The list leaves out further states, from +38 up.", "Parallel spins gain 5.6 meV per Ni or Re atom on leaving the crystal's symmetry, under which the electrons share a degenerate level's orbitals equally. That comes from filling some of those orbitals rather than others, together with the distortion, and mostly from the filling if the atoms hardly move.", "A distortion to a lower symmetry strains the crystal by up to 0.6% and shifts atoms by up to 0.01 Å, which is averaged out in the structure that is given.", "It is a half-metal, with its gap in the minority spin."]}}